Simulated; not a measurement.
{"formula": "CsPtHCl6", "space_group": "P1", "property": "effective masses", "method": {"name": "r²SCAN+rVV10 without spin–orbit coupling or phonons, as the bare bands' conductivity masses, averaged over each edge's carriers at 300 K", "program": "The DFT code and BoltzTraP2 26.3.1"}, "notes": ["A carrier's mass is the harmonic mean over directions.", "The distance to the next band is the least at one k-point, among the states within 0.1 eV of the edge.", "Values are capped at 50 mₑ. A heavier mass is only rough, and the interpolation's noise can make it far too light.", "Coordinates of k are in the reciprocal axes of the conventional cell.", "The remaining notes are on the crystal's structure and ground state.", "In our tests on compounds of Rh, Ir, Pd, Pt or Au with oxygen or a halogen, the gap in r²SCAN+rVV10 was typically 30 to 50% narrower than HSE06's, which may itself be too wide."], "caution": "Some of these results are doubtful; see the notes after them.", "structure": {"cell": {"a": 5.982, "b": 6.616, "c": 7.221, "alpha": 105.27, "beta": 92.04, "gamma": 116.04}, "sites": [["Cs", "1a", 0, 0, 0], ["Pt", "1a", 0.7444, 0.2049, 0.5426], ["H", "1a", 0.2668, 0.2269, 0.5493], ["Cl", "1a", 0.5178, 0.4214, 0.5796], ["Cl", "1a", 0.4711, 0.9368, 0.2527], ["Cl", "1a", 0.4902, 0.9721, 0.7208], ["Cl", "1a", 0.9967, 0.4444, 0.3699], ["Cl", "1a", 1.023, 0.4662, 0.8328], ["Cl", "1a", 0.9704, 0.9929, 0.5019]], "relaxed_in": "r²SCAN+rVV10", "starting_structure": "a calculated one from the Alexandria database"}, "values": {"electron_mass_mₑ": 2.1, "electron_masses_by_direction_mₑ": {"along [111]": 1.1, "at 15° from [01−1]": 3.2, "at 22° from [1−1−1]": 4.6}, "electron_density_of_states_mass_mₑ": 2.2, "effective_density_of_conduction_states_at_300_K_per_cm3": 8.3e+19, "conduction_bottom_at": "zone-boundary point k = (0.5, −0.5, 0)", "distance_to_the_next_conduction_band_eV": 0.45, "hole_mass_mₑ": 3.4, "hole_masses_by_direction_mₑ": {"at 10° from [110]": 1.6, "at 12° from the normal to the ab plane": 3.7, "at 9° from [1−10]": "over 50"}, "hole_density_of_states_mass_mₑ": 6.6, "effective_density_of_valence_states_at_300_K_per_cm3": 4.2e+20, "valence_top_at": "near k = (0.25, 0.25, −0.48)", "distance_to_the_next_valence_band_eV": 0.3}, "ground_state": {"method": "r²SCAN+rVV10", "program": "dft", "energy_above_hull_meV_per_atom": 55, "magnetic_order": "none"}, "notes_on_the_results": {"notes": ["Holes, whose edge lies at a point near k = (0.25, 0.25, −0.48): 1.62 mₑ at 10° from [110], 3.72 at 12° from the normal to the ab plane and 230 at 9° from [1−10], with a harmonic mean of 3.36. Their density-of-states mass, with all bands and valleys, is 6.55 mₑ. At the edge's own wavevector, the next band lies 0.44 eV lower. Among the states within 0.1 eV of the edge, that vertical distance falls to about 0.30 eV.", "The remaining notes are on the crystal's structure and ground state.", "The crystal's relaxation moved far from the starting structure.", "Started from a learned potential's guess instead, DFT relaxes the crystal into another form, with space group Cm and 27.07 Å³ per atom, which is 9 meV per atom lower, and which the energy above the hull doesn't count."], "on_the_method": {"known_error": "We have no test on bands as narrow as its holes', whose masses depend strongly on the functional, and whose real carriers often hop as small polarons."}}, "run_times": {"this_property": ["r²SCAN+rVV10 single point with band energies, 5 runs (9 atoms, 48 k-points): from 8 s (bands at 320 k-points) to 26 s (bands at 270 k-points) on 16 vCPUs, summing to 76 s.", "r²SCAN+rVV10 single point with band energies (9 atoms, 48 k-points, bands at 1 k-point): 26 s on 4 vCPUs (Intel Xeon).", "BoltzTraP2, band interpolation and Boltzmann transport (9 atoms, 5 bands, 642 irreducible k-points): 8 s on 4 vCPUs (AMD EPYC).", "Together these used 23 vCPU-minutes."]}}